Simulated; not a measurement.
{"series": "On SnF₄(001), one Sn atom takes one Br after another", "what_changes": "their number", "about": "These values are gathered from the members' own records, and the series may have further members that aren't given here. A pair of members is compared in the methods that have both. The methods disagree on it if two put it in opposite orders, each by more than any stated margin, and it's otherwise too close to tell if one is within that margin. Signs are counted likewise. A percentage is null where the mean size is within the margin. Agreement between methods doesn't show that they're right.", "quantities": [{"quantity": "the energy to take up the last ligand from its acid, in eV", "methods_and_checks": ["A model of a step in thermal atomic layer etching. Materials and reagents are varied systematically, so this pair needn't be a known or workable etch. Each value is the energy of its equation's right side less the left, so a large positive one is a very unfavourable step. What isn't in square brackets is a gas. Each gas is the one written molecule, though some would condense or form dimers, as those of Al and Ga do strongly. Plane-wave PAW DFT, with no zero-point terms. Learned potentials proposed the structures, r²SCAN+rVV10 converged them, and any other method is a single point on those. RPBE has no dispersion term, so can put a state that dispersion binds, as it does a large adsorbed molecule, far too high. This sort missed our check against the temperatures at which chlorosilanes and TiCl₄ begin to etch fluoride powders, which tests only an order. Over 17 cases, the energy of an atom's whole removal from one flat face in r²SCAN+rVV10 put 28 of 38 like pairs (74%) in the measured order, where the mark was 75% and chance gives 50%. Those cases rest on seven slabs, and no other ligand or sort of surface was tested. With two or more ligands on the atom, one search alone can miss a far lower form. "], "members": [{"member": "1", "note": "[surface] + HBr → [Sn with 1 Br] + HF.", "r²SCAN+rVV10": -0.48, "HSE06-D3(BJ)": -0.65, "rev-vdW-DF2": -0.53, "RPBE": -0.37, "ωB97M-V": -0.56}, {"member": "2", "note": "[Sn with 1 Br] + HBr → [Sn with 2 Br] + HF. By a learned potential, the surface with 2 Br on its Sn atom and 2 F fewer is metastable by about 0.9 eV.", "r²SCAN+rVV10": 0.62, "HSE06-D3(BJ)": 0.42, "rev-vdW-DF2": 0.48, "RPBE": 0.64, "ωB97M-V": 0.65}, {"member": "3", "note": "[Sn with 2 Br] + HBr → [Sn with 3 Br] + HF. By a learned potential, the surface with 2 Br on its Sn atom and 2 F fewer is metastable by about 0.9 eV.", "r²SCAN+rVV10": 0.35, "HSE06-D3(BJ)": 0.11, "rev-vdW-DF2": 0.06, "RPBE": -0.12, "ωB97M-V": 0.4}, {"member": "4", "note": "[Sn with 3 Br] + HBr → [Sn with 4 Br] + HF. By a learned potential, the surface with 3 Br on its Sn atom and 3 F fewer is metastable by about 0.7 eV.", "r²SCAN+rVV10": 0.06, "HSE06-D3(BJ)": -0.17, "rev-vdW-DF2": -0.29, "RPBE": -0.46, "ωB97M-V": 0.0}], "agreement": {"margin": 0.03, "all methods but RPBE": {"on_each_member's_sign": {"agree": 3, "disagree": 1}, "on_each_pair's_order": {"agree": 6, "disagree": 0}}, "all methods": {"on_each_member's_sign": {"agree": 2, "disagree": 2}, "on_each_pair's_order": {"agree": 5, "disagree": 1}}, "HSE06-D3(BJ) against r²SCAN+rVV10": {"on_each_member's_sign": {"agree": 3, "disagree": 1}, "on_each_pair's_order": {"agree": 6, "disagree": 0}, "mean_difference": -0.21, "mean_absolute_difference_as_percent_of_the_mean_size": 55.6, "mean_absolute_difference_in_changes_between_members_as_percent_of_their_mean_size": 6.7}, "rev-vdW-DF2 against r²SCAN+rVV10": {"on_each_member's_sign": {"agree": 3, "disagree": 1}, "on_each_pair's_order": {"agree": 6, "disagree": 0}, "mean_difference": -0.208, "mean_absolute_difference_as_percent_of_the_mean_size": 55.0, "mean_absolute_difference_in_changes_between_members_as_percent_of_their_mean_size": 29.2}, "ωB97M-V against r²SCAN+rVV10": {"on_each_member's_sign": {"agree": 3, "disagree": 0, "too_close_to_tell": 1}, "on_each_pair's_order": {"agree": 6, "disagree": 0}, "mean_difference": -0.015, "mean_absolute_difference_as_percent_of_the_mean_size": 14.6, "mean_absolute_difference_in_changes_between_members_as_percent_of_their_mean_size": 13.4}, "RPBE against r²SCAN+rVV10": {"on_each_member's_sign": {"agree": 2, "disagree": 2}, "on_each_pair's_order": {"agree": 5, "disagree": 1}, "mean_difference": -0.215, "mean_absolute_difference_as_percent_of_the_mean_size": 74.2, "mean_absolute_difference_in_changes_between_members_as_percent_of_their_mean_size": 66.3}}}, {"quantity": "the energy for the atom to leave with its ligands, in eV", "methods_and_checks": ["A model of a step in thermal atomic layer etching. Materials and reagents are varied systematically, so this pair needn't be a known or workable etch. Each value is the energy of its equation's right side less the left, so a large positive one is a very unfavourable step. What isn't in square brackets is a gas. Each gas is the one written molecule, though some would condense or form dimers, as those of Al and Ga do strongly. Plane-wave PAW DFT, with no zero-point terms. Learned potentials proposed the structures, r²SCAN+rVV10 converged them, and any other method is a single point on those. RPBE has no dispersion term, so can put a state that dispersion binds, as it does a large adsorbed molecule, far too high. This sort missed our check against the temperatures at which chlorosilanes and TiCl₄ begin to etch fluoride powders, which tests only an order. Over 17 cases, the energy of an atom's whole removal from one flat face in r²SCAN+rVV10 put 28 of 38 like pairs (74%) in the measured order, where the mark was 75% and chance gives 50%. Those cases rest on seven slabs, and no other ligand or sort of surface was tested. With two or more ligands on the atom, one search alone can miss a far lower form. "], "members": [{"member": "1", "note": "[Sn with 1 Br] → [vacancy] + SnF₃Br.", "r²SCAN+rVV10": 4.43, "HSE06-D3(BJ)": 3.99, "rev-vdW-DF2": 3.19, "RPBE": 1.24, "ωB97M-V": 4.22}, {"member": "2", "note": "[Sn with 2 Br] → [vacancy] + SnF₂Br₂. By a learned potential, the surface with 2 Br on its Sn atom and 2 F fewer is metastable by about 0.9 eV.", "r²SCAN+rVV10": 3.26, "HSE06-D3(BJ)": 2.92, "rev-vdW-DF2": 2.15, "RPBE": 0.07, "ωB97M-V": 3.0}, {"member": "3", "note": "[Sn with 3 Br] → [vacancy] + SnFBr₃. By a learned potential, the surface with 3 Br on its Sn atom and 3 F fewer is metastable by about 0.7 eV.", "r²SCAN+rVV10": 2.4, "HSE06-D3(BJ)": 2.17, "rev-vdW-DF2": 1.57, "RPBE": -0.29, "ωB97M-V": 2.07}, {"member": "4", "note": "[Sn with 4 Br] → [vacancy] + SnBr₄. By a learned potential, the surface with 4 Br on its Sn atom and 4 F fewer is metastable by about 0.5 eV.", "r²SCAN+rVV10": 1.85, "HSE06-D3(BJ)": 1.72, "rev-vdW-DF2": 1.38, "RPBE": -0.29, "ωB97M-V": 1.56}], "agreement": {"margin": 0.03, "all methods but RPBE": {"on_each_member's_sign": {"agree": 4, "disagree": 0}, "on_each_pair's_order": {"agree": 6, "disagree": 0}}, "all methods": {"on_each_member's_sign": {"agree": 2, "disagree": 2}, "on_each_pair's_order": {"agree": 5, "disagree": 0, "too_close_to_tell": 1}}, "HSE06-D3(BJ) against r²SCAN+rVV10": {"on_each_member's_sign": {"agree": 4, "disagree": 0}, "on_each_pair's_order": {"agree": 6, "disagree": 0}, "mean_difference": -0.285, "mean_absolute_difference_as_percent_of_the_mean_size": 9.5, "mean_absolute_difference_in_changes_between_members_as_percent_of_their_mean_size": 12.1}, "rev-vdW-DF2 against r²SCAN+rVV10": {"on_each_member's_sign": {"agree": 4, "disagree": 0}, "on_each_pair's_order": {"agree": 6, "disagree": 0}, "mean_difference": -0.912, "mean_absolute_difference_as_percent_of_the_mean_size": 30.6, "mean_absolute_difference_in_changes_between_members_as_percent_of_their_mean_size": 30.1}, "ωB97M-V against r²SCAN+rVV10": {"on_each_member's_sign": {"agree": 4, "disagree": 0}, "on_each_pair's_order": {"agree": 6, "disagree": 0}, "mean_difference": -0.272, "mean_absolute_difference_as_percent_of_the_mean_size": 9.1, "mean_absolute_difference_in_changes_between_members_as_percent_of_their_mean_size": 4.5}, "RPBE against r²SCAN+rVV10": {"on_each_member's_sign": {"agree": 2, "disagree": 2}, "on_each_pair's_order": {"agree": 5, "disagree": 0, "too_close_to_tell": 1}, "mean_difference": -2.8, "mean_absolute_difference_as_percent_of_the_mean_size": 93.9, "mean_absolute_difference_in_changes_between_members_as_percent_of_their_mean_size": 42.4}}}, {"quantity": "the energy of the whole removal from this site, in eV", "methods_and_checks": ["A model of a step in thermal atomic layer etching. Materials and reagents are varied systematically, so this pair needn't be a known or workable etch. Each value is the energy of its equation's right side less the left, so a large positive one is a very unfavourable step. What isn't in square brackets is a gas. Each gas is the one written molecule, though some would condense or form dimers, as those of Al and Ga do strongly. Plane-wave PAW DFT, with no zero-point terms. Learned potentials proposed the structures, r²SCAN+rVV10 converged them, and any other method is a single point on those. RPBE has no dispersion term, so can put a state that dispersion binds, as it does a large adsorbed molecule, far too high. This sort missed our check against the temperatures at which chlorosilanes and TiCl₄ begin to etch fluoride powders, which tests only an order. Over 17 cases, the energy of an atom's whole removal from one flat face in r²SCAN+rVV10 put 28 of 38 like pairs (74%) in the measured order, where the mark was 75% and chance gives 50%. Those cases rest on seven slabs, and no other ligand or sort of surface was tested. With two or more ligands on the atom, one search alone can miss a far lower form. "], "members": [{"member": "1", "note": "[surface] + HBr → [vacancy] + SnF₃Br + HF.", "r²SCAN+rVV10": 3.95, "HSE06-D3(BJ)": 3.33, "rev-vdW-DF2": 2.66, "RPBE": 0.88, "ωB97M-V": 3.66}, {"member": "2", "note": "[surface] + 2 HBr → [vacancy] + SnF₂Br₂ + 2 HF.", "r²SCAN+rVV10": 3.4, "HSE06-D3(BJ)": 2.68, "rev-vdW-DF2": 2.11, "RPBE": 0.35, "ωB97M-V": 3.09}, {"member": "3", "note": "[surface] + 3 HBr → [vacancy] + SnFBr₃ + 3 HF.", "r²SCAN+rVV10": 2.89, "HSE06-D3(BJ)": 2.04, "rev-vdW-DF2": 1.59, "RPBE": -0.14, "ωB97M-V": 2.56}, {"member": "4", "note": "[surface] + 4 HBr → [vacancy] + SnBr₄ + 4 HF.", "r²SCAN+rVV10": 2.4, "HSE06-D3(BJ)": 1.42, "rev-vdW-DF2": 1.1, "RPBE": -0.59, "ωB97M-V": 2.05}], "agreement": {"margin": 0.03, "all methods but RPBE": {"on_each_member's_sign": {"agree": 4, "disagree": 0}, "on_each_pair's_order": {"agree": 6, "disagree": 0}}, "all methods": {"on_each_member's_sign": {"agree": 2, "disagree": 2}, "on_each_pair's_order": {"agree": 6, "disagree": 0}}, "HSE06-D3(BJ) against r²SCAN+rVV10": {"on_each_member's_sign": {"agree": 4, "disagree": 0}, "on_each_pair's_order": {"agree": 6, "disagree": 0}, "mean_difference": -0.792, "mean_absolute_difference_as_percent_of_the_mean_size": 25.1, "mean_absolute_difference_in_changes_between_members_as_percent_of_their_mean_size": 23.4}, "rev-vdW-DF2 against r²SCAN+rVV10": {"on_each_member's_sign": {"agree": 4, "disagree": 0}, "on_each_pair's_order": {"agree": 6, "disagree": 0}, "mean_difference": -1.29, "mean_absolute_difference_as_percent_of_the_mean_size": 41.0, "mean_absolute_difference_in_changes_between_members_as_percent_of_their_mean_size": 0.8}, "ωB97M-V against r²SCAN+rVV10": {"on_each_member's_sign": {"agree": 4, "disagree": 0}, "on_each_pair's_order": {"agree": 6, "disagree": 0}, "mean_difference": -0.32, "mean_absolute_difference_as_percent_of_the_mean_size": 10.1, "mean_absolute_difference_in_changes_between_members_as_percent_of_their_mean_size": 3.9}, "RPBE against r²SCAN+rVV10": {"on_each_member's_sign": {"agree": 2, "disagree": 2}, "on_each_pair's_order": {"agree": 6, "disagree": 0}, "mean_difference": -3.04, "mean_absolute_difference_as_percent_of_the_mean_size": 96.0, "mean_absolute_difference_in_changes_between_members_as_percent_of_their_mean_size": 5.0}}}, {"quantity": "the energy of the whole removal from the bulk crystal, in eV", "methods_and_checks": ["A model of a step in thermal atomic layer etching. Materials and reagents are varied systematically, so this pair needn't be a known or workable etch. Each value is the energy of its equation's right side less the left, so a large positive one is a very unfavourable step. What isn't in square brackets is a gas. Each gas is the one written molecule, though some would condense or form dimers, as those of Al and Ga do strongly. Plane-wave PAW DFT, with no zero-point terms. Learned potentials proposed the structures, r²SCAN+rVV10 converged them, and any other method is a single point on those. RPBE has no dispersion term, so can put a state that dispersion binds, as it does a large adsorbed molecule, far too high. This sort missed our check against the temperatures at which chlorosilanes and TiCl₄ begin to etch fluoride powders, which tests only an order. Over 17 cases, the energy of an atom's whole removal from one flat face in r²SCAN+rVV10 put 28 of 38 like pairs (74%) in the measured order, where the mark was 75% and chance gives 50%. Those cases rest on seven slabs, and no other ligand or sort of surface was tested. With two or more ligands on the atom, one search alone can miss a far lower form. "], "members": [{"member": "1", "note": "[Sn's share of the crystal] + HBr → SnF₃Br + HF.", "r²SCAN+rVV10": 1.52, "HSE06-D3(BJ)": 1.03, "rev-vdW-DF2": 0.85, "RPBE": -0.3, "ωB97M-V": 1.33}, {"member": "2", "note": "[Sn's share of the crystal] + 2 HBr → SnF₂Br₂ + 2 HF.", "r²SCAN+rVV10": 0.96, "HSE06-D3(BJ)": 0.38, "rev-vdW-DF2": 0.3, "RPBE": -0.83, "ωB97M-V": 0.76}, {"member": "3", "note": "[Sn's share of the crystal] + 3 HBr → SnFBr₃ + 3 HF.", "r²SCAN+rVV10": 0.45, "HSE06-D3(BJ)": -0.26, "rev-vdW-DF2": -0.22, "RPBE": -1.31, "ωB97M-V": 0.23}, {"member": "4", "note": "[Sn's share of the crystal] + 4 HBr → SnBr₄ + 4 HF.", "r²SCAN+rVV10": -0.03, "HSE06-D3(BJ)": -0.88, "rev-vdW-DF2": -0.71, "RPBE": -1.77, "ωB97M-V": -0.29}], "agreement": {"margin": 0.03, "all methods but RPBE": {"on_each_member's_sign": {"agree": 2, "disagree": 1, "too_close_to_tell": 1}, "on_each_pair's_order": {"agree": 6, "disagree": 0}}, "all methods": {"on_each_member's_sign": {"agree": 0, "disagree": 3, "too_close_to_tell": 1}, "on_each_pair's_order": {"agree": 6, "disagree": 0}}, "HSE06-D3(BJ) against r²SCAN+rVV10": {"on_each_member's_sign": {"agree": 2, "disagree": 1, "too_close_to_tell": 1}, "on_each_pair's_order": {"agree": 6, "disagree": 0}, "mean_difference": -0.657, "mean_absolute_difference_as_percent_of_the_mean_size": 88.9, "mean_absolute_difference_in_changes_between_members_as_percent_of_their_mean_size": 23.4}, "rev-vdW-DF2 against r²SCAN+rVV10": {"on_each_member's_sign": {"agree": 2, "disagree": 1, "too_close_to_tell": 1}, "on_each_pair's_order": {"agree": 6, "disagree": 0}, "mean_difference": -0.67, "mean_absolute_difference_as_percent_of_the_mean_size": 90.5, "mean_absolute_difference_in_changes_between_members_as_percent_of_their_mean_size": 1.2}, "ωB97M-V against r²SCAN+rVV10": {"on_each_member's_sign": {"agree": 3, "disagree": 0, "too_close_to_tell": 1}, "on_each_pair's_order": {"agree": 6, "disagree": 0}, "mean_difference": -0.217, "mean_absolute_difference_as_percent_of_the_mean_size": 29.4, "mean_absolute_difference_in_changes_between_members_as_percent_of_their_mean_size": 4.5}, "RPBE against r²SCAN+rVV10": {"on_each_member's_sign": {"agree": 0, "disagree": 3, "too_close_to_tell": 1}, "on_each_pair's_order": {"agree": 6, "disagree": 0}, "mean_difference": -1.78, "mean_absolute_difference_as_percent_of_the_mean_size": 240.2, "mean_absolute_difference_in_changes_between_members_as_percent_of_their_mean_size": 5.2}}}, {"quantity": "the energy to take up the last ligand from another reagent, in eV", "methods_and_checks": ["A model of a step in thermal atomic layer etching. Materials and reagents are varied systematically, so this pair needn't be a known or workable etch. Each value is the energy of its equation's right side less the left, so a large positive one is a very unfavourable step. What isn't in square brackets is a gas. Each gas is the one written molecule, though some would condense or form dimers, as those of Al and Ga do strongly. Plane-wave PAW DFT, with no zero-point terms. Learned potentials proposed the structures, r²SCAN+rVV10 converged them, and any other method is a single point on those. RPBE has no dispersion term, so can put a state that dispersion binds, as it does a large adsorbed molecule, far too high. This sort missed our check against the temperatures at which chlorosilanes and TiCl₄ begin to etch fluoride powders, which tests only an order. Over 17 cases, the energy of an atom's whole removal from one flat face in r²SCAN+rVV10 put 28 of 38 like pairs (74%) in the measured order, where the mark was 75% and chance gives 50%. Those cases rest on seven slabs, and no other ligand or sort of surface was tested. With two or more ligands on the atom, one search alone can miss a far lower form. "], "members": [{"member": "1", "note": "[surface] + SiBr₄ → [Sn with 1 Br] + SiFBr₃.", "r²SCAN+rVV10": -1.03, "HSE06-D3(BJ)": -1.06, "rev-vdW-DF2": -1.01, "RPBE": -0.82, "ωB97M-V": -1.09}, {"member": "2", "note": "[Sn with 1 Br] + SiBr₄ → [Sn with 2 Br] + SiFBr₃. By a learned potential, the surface with 2 Br on its Sn atom and 2 F fewer is metastable by about 0.9 eV.", "r²SCAN+rVV10": 0.07, "HSE06-D3(BJ)": 0.01, "rev-vdW-DF2": 0.0, "RPBE": 0.18, "ωB97M-V": 0.12}, {"member": "3", "note": "[Sn with 2 Br] + SiBr₄ → [Sn with 3 Br] + SiFBr₃. By a learned potential, the surface with 2 Br on its Sn atom and 2 F fewer is metastable by about 0.9 eV.", "r²SCAN+rVV10": -0.19, "HSE06-D3(BJ)": -0.29, "rev-vdW-DF2": -0.42, "RPBE": -0.58, "ωB97M-V": -0.14}, {"member": "4", "note": "[Sn with 3 Br] + SiBr₄ → [Sn with 4 Br] + SiFBr₃. By a learned potential, the surface with 3 Br on its Sn atom and 3 F fewer is metastable by about 0.7 eV.", "r²SCAN+rVV10": -0.49, "HSE06-D3(BJ)": -0.58, "rev-vdW-DF2": -0.78, "RPBE": -0.91, "ωB97M-V": -0.54}], "agreement": {"margin": 0.03, "all methods but RPBE": {"on_each_member's_sign": {"agree": 3, "disagree": 0, "too_close_to_tell": 1}, "on_each_pair's_order": {"agree": 6, "disagree": 0}}, "all methods": {"on_each_member's_sign": {"agree": 3, "disagree": 0, "too_close_to_tell": 1}, "on_each_pair's_order": {"agree": 5, "disagree": 1}}, "HSE06-D3(BJ) against r²SCAN+rVV10": {"on_each_member's_sign": {"agree": 3, "disagree": 0, "too_close_to_tell": 1}, "on_each_pair's_order": {"agree": 6, "disagree": 0}, "mean_difference": -0.07, "mean_absolute_difference_as_percent_of_the_mean_size": 15.7, "mean_absolute_difference_in_changes_between_members_as_percent_of_their_mean_size": 6.7}, "rev-vdW-DF2 against r²SCAN+rVV10": {"on_each_member's_sign": {"agree": 3, "disagree": 0, "too_close_to_tell": 1}, "on_each_pair's_order": {"agree": 6, "disagree": 0}, "mean_difference": -0.143, "mean_absolute_difference_as_percent_of_the_mean_size": 34.3, "mean_absolute_difference_in_changes_between_members_as_percent_of_their_mean_size": 30.3}, "ωB97M-V against r²SCAN+rVV10": {"on_each_member's_sign": {"agree": 4, "disagree": 0}, "on_each_pair's_order": {"agree": 6, "disagree": 0}, "mean_difference": -0.0025, "mean_absolute_difference_as_percent_of_the_mean_size": 11.8, "mean_absolute_difference_in_changes_between_members_as_percent_of_their_mean_size": 11.9}, "RPBE against r²SCAN+rVV10": {"on_each_member's_sign": {"agree": 4, "disagree": 0}, "on_each_pair's_order": {"agree": 5, "disagree": 1}, "mean_difference": -0.122, "mean_absolute_difference_as_percent_of_the_mean_size": 63.5, "mean_absolute_difference_in_changes_between_members_as_percent_of_their_mean_size": 66.4}}}, {"quantity": "the energy of the whole removal from this site by that reagent, in eV", "methods_and_checks": ["A model of a step in thermal atomic layer etching. Materials and reagents are varied systematically, so this pair needn't be a known or workable etch. Each value is the energy of its equation's right side less the left, so a large positive one is a very unfavourable step. What isn't in square brackets is a gas. Each gas is the one written molecule, though some would condense or form dimers, as those of Al and Ga do strongly. Plane-wave PAW DFT, with no zero-point terms. Learned potentials proposed the structures, r²SCAN+rVV10 converged them, and any other method is a single point on those. RPBE has no dispersion term, so can put a state that dispersion binds, as it does a large adsorbed molecule, far too high. This sort missed our check against the temperatures at which chlorosilanes and TiCl₄ begin to etch fluoride powders, which tests only an order. Over 17 cases, the energy of an atom's whole removal from one flat face in r²SCAN+rVV10 put 28 of 38 like pairs (74%) in the measured order, where the mark was 75% and chance gives 50%. Those cases rest on seven slabs, and no other ligand or sort of surface was tested. With two or more ligands on the atom, one search alone can miss a far lower form. "], "members": [{"member": "1", "note": "[surface] + SiBr₄ → [vacancy] + SnF₃Br + SiFBr₃.", "r²SCAN+rVV10": 3.4, "HSE06-D3(BJ)": 2.93, "rev-vdW-DF2": 2.18, "RPBE": 0.42, "ωB97M-V": 3.13}, {"member": "2", "note": "[surface] + 2 SiBr₄ → [vacancy] + SnF₂Br₂ + 2 SiFBr₃.", "r²SCAN+rVV10": 2.3, "HSE06-D3(BJ)": 1.87, "rev-vdW-DF2": 1.15, "RPBE": -0.57, "ωB97M-V": 2.02}, {"member": "3", "note": "[surface] + 3 SiBr₄ → [vacancy] + SnFBr₃ + 3 SiFBr₃.", "r²SCAN+rVV10": 1.24, "HSE06-D3(BJ)": 0.83, "rev-vdW-DF2": 0.15, "RPBE": -1.51, "ωB97M-V": 0.96}, {"member": "4", "note": "[surface] + 4 SiBr₄ → [vacancy] + SnBr₄ + 4 SiFBr₃.", "r²SCAN+rVV10": 0.21, "HSE06-D3(BJ)": -0.2, "rev-vdW-DF2": -0.82, "RPBE": -2.42, "ωB97M-V": -0.09}], "agreement": {"margin": 0.03, "all methods but RPBE": {"on_each_member's_sign": {"agree": 3, "disagree": 1}, "on_each_pair's_order": {"agree": 6, "disagree": 0}}, "all methods": {"on_each_member's_sign": {"agree": 1, "disagree": 3}, "on_each_pair's_order": {"agree": 6, "disagree": 0}}, "HSE06-D3(BJ) against r²SCAN+rVV10": {"on_each_member's_sign": {"agree": 3, "disagree": 1}, "on_each_pair's_order": {"agree": 6, "disagree": 0}, "mean_difference": -0.43, "mean_absolute_difference_as_percent_of_the_mean_size": 24.1, "mean_absolute_difference_in_changes_between_members_as_percent_of_their_mean_size": 1.9}, "rev-vdW-DF2 against r²SCAN+rVV10": {"on_each_member's_sign": {"agree": 3, "disagree": 1}, "on_each_pair's_order": {"agree": 6, "disagree": 0}, "mean_difference": -1.12, "mean_absolute_difference_as_percent_of_the_mean_size": 62.8, "mean_absolute_difference_in_changes_between_members_as_percent_of_their_mean_size": 5.9}, "ωB97M-V against r²SCAN+rVV10": {"on_each_member's_sign": {"agree": 3, "disagree": 1}, "on_each_pair's_order": {"agree": 6, "disagree": 0}, "mean_difference": -0.282, "mean_absolute_difference_as_percent_of_the_mean_size": 15.8, "mean_absolute_difference_in_changes_between_members_as_percent_of_their_mean_size": 0.8}, "RPBE against r²SCAN+rVV10": {"on_each_member's_sign": {"agree": 1, "disagree": 3}, "on_each_pair's_order": {"agree": 6, "disagree": 0}, "mean_difference": -2.81, "mean_absolute_difference_as_percent_of_the_mean_size": 157.1, "mean_absolute_difference_in_changes_between_members_as_percent_of_their_mean_size": 11.0}}}]}